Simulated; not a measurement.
{"formula": "USn4Se7", "space_group": "Cm", "property": "plasma frequency and Fermi velocity", "method": {"name": "r²SCAN+rVV10", "program": "The DFT code and BoltzTraP2 26.3.1", "known_error": "In our tests on 28 metals, its plasma frequencies missed the measured ones by 13% in the median and were mostly too high, most of all in the magnets Fe and FeSn, at 1.7 and 2.6 times the measured."}, "notes": ["BoltzTraP2 interpolated the bands from 482 irreducible k-points. The sums over the Fermi surface are at 300 K, without spin–orbit coupling. The plasma frequency is Drude's, unscreened. All electrons are taken to have one mean free path λ, which isn't calculated. Correlations that make electrons heavier are left out.", "In reality an actinide's 5f bands are much changed by spin–orbit coupling and by correlation, which are left out, so these figures are only a rough guide wherever those bands reach the Fermi level.", "These are the figures of the magnetic order that is given, and can change much with that order.", "The remaining notes are on the crystal's structure and ground state.", "A partly filled 5f shell has several states in r²SCAN, and a calculation can end in one that is up to 0.1 eV per atom above the lowest, with another gap and another ranking of the magnetic orders.", "The ground state's moments on uranium are the spins alone, without the orbital moments that spin–orbit coupling brings. The real moments on uranium, and their order, may be quite different, or they may vanish.", "r²SCAN puts the filled 5f levels of uranium too high and the empty ones too low, which can close a gap, and then makes its magnetic order unreliable.", "r²SCAN+rVV10 can give a metal moments that are too large, or that the real one lacks, and can choose the wrong order."], "caution": "The crystal's structure or ground state is in some doubt; see the notes after the results.", "values": {"plasma_frequency_eV": 1.12, "rms_fermi_velocity_1e5_m_per_s": 2.06, "resistivity_times_mean_free_path_1e-16_ohm_m2": 90.5, "lowest_plasma_frequency_eV": 0.35, "highest_plasma_frequency_eV": 1.62, "resistivity_times_mean_free_path_along_best_axis_1e-16_ohm_m2": 50.9, "resistivity_times_mean_free_path_along_worst_axis_1e-16_ohm_m2": 654, "spin_polarisation_of_current_percent": 87}, "structure": {"cell": {"a": 13.47, "b": 4.075, "c": 12.867, "beta": 103.58}, "sites": [["U", "2a", 0, 0, 0], ["Sn", "2a", 0.0961, 0, 0.425], ["Sn", "2a", 0.2557, 0, 0.851], ["Sn", "2a", 0.4277, 0, 0.5847], ["Sn", "2a", 0.767, 0, 0.2462], ["Se", "2a", 0.0755, 0, 0.6244], ["Se", "2a", 0.1197, 0, 0.2161], ["Se", "2a", 0.3792, 0, 0.0573], ["Se", "2a", 0.4514, 0, 0.3731], ["Se", "2a", 0.6268, 0, 0.9638], ["Se", "2a", 0.7408, 0, 0.4567], ["Se", "2a", 0.8763, 0, 0.7937]], "relaxed_in": "r²SCAN+rVV10", "starting_structure": "a calculated one from the Alexandria database"}, "ground_state": {"method": "r²SCAN+rVV10", "program": "dft", "energy_above_hull_meV_per_atom": 48, "magnetic_order": "ferromagnetic", "kind_of_order_is_decided_in_this_method": false}, "notes_on_the_results": {"notes": ["The plasma frequency is 1.62 eV along b, 1.01 along a and 0.35 normal to the ab plane, with a root mean square of 1.12.", "The resistivity times λ is 50.9 × 10⁻¹⁶ Ω m² along b, 83.5 along a and 654 normal to the ab plane, with a harmonic mean of 90.5.", "The mean plasma frequency is 1.09 eV for the majority spin and 0.29 eV for the minority spin, which add in squares. In these sums the two spins have 0.29 and 0.03 states per eV and atom, with root-mean-square velocities of 2.10 and 1.70 × 10⁵ m/s. With one relaxation time, the current's spin polarisation is 87%, in favour of the majority spin.", "The remaining notes are on the crystal's structure and ground state.", "The magnetic order is undecided, since the lowest states are too close to rank with confidence."]}, "run_times": {"this_property": ["r²SCAN+rVV10 single point with band energies, 5 runs (12 atoms, 320 k-points, spin-polarised): from 70 s (bands at 180 k-points) to 8.2 min (bands at 320 k-points) on 16 vCPUs, summing to 21 min.", "BoltzTraP2, band interpolation and Boltzmann transport, 3 runs (12 atoms, 7 bands): from 2 s (64 irreducible k-points) to 5 s (482 irreducible k-points) on 4 vCPUs (Intel Xeon), summing to 9 s.", "Together these used 5.6 vCPU-hours."]}}